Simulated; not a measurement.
{"formula": "PtV2S6", "space_group": "C2/m", "property": "optical response and colour of a metal", "method": {"name": "r²SCAN+rVV10", "program": "dft", "known_error": "In our tests on 21 metals, its reflectance near 633 nm missed the measured one by 4 percentage points in the median, but by 19 to 28 in copper, TiN and AuAl₂, and in an earlier test by 38 in VN."}, "notes": ["The spectrum is that of independent particles, without local fields or spin–orbit coupling. The free electrons' damping isn't calculated, but taken as 0.1 eV. The transitions between bands are smeared by 0.1 eV, and their lifetimes, which would smooth peaks and dips, are left out.", "A reflectance is a flat surface's at normal incidence, and the colour is that of its mirror reflection in daylight. They and ε are means over polarisations. The film is free-standing and has that mean ε, and the sunlight is AM1.5G. The sphere is far smaller than the wavelength, and a value for a range is a mean over photon energy. The dip is the lowest clear local minimum from 390 to 750 nm, and its place is only rough.", "Local fields would change ε most for light polarised perpendicular to its layers.", "The lowest plasmon is taken as the first energy at which ε₁ rises through zero with an ε₂ under 2, or under 5 if that zero is sharp. The strongest peak of energy loss can lie far higher."], "structure": {"cell": {"a": 11.778, "b": 3.076, "c": 9.664, "beta": 115.46}, "sites": [["Pt", "2a", 0, 0, 0], ["V", "4i", 0.321, 0, 0.7063], ["S", "4i", 0.013, 0, 0.2473], ["S", "4i", 0.2179, 0, 0.1339], ["S", "4i", 0.3319, 0, 0.4554]], "relaxed_in": "r²SCAN+rVV10", "starting_structure": "a calculated one from the Alexandria database"}, "values": {"unscreened_plasma_energy_of_free_electrons_eV": 1.9, "least_unscreened_plasma_energy_over_polarisations_eV": 0.5, "polarisation_of_plasmon_and_onset": "in the direction in which the crystal conducts best", "lowest_plasmon_eV": 7.58, "interband_onset_eV": null, "reflectance_percent": {"450 nm": 40, "550 nm": 37, "633 nm": 38, "650 nm": 38}, "permittivity_at_633_nm": {"ε1": 11, "ε2": 9.7}, "dip_in_reflectance": {"wavelength_nm": 540, "reflectance_percent": 37}, "interband_ε2": {"0.5 eV": 19, "0.75 eV": 14, "1 eV": 7.1, "1.25 eV": 8.8, "1.5 eV": 9.3, "2 eV": 9.7, "3 eV": 12, "5 eV": 7.8}, "colour_CIELAB": {"L*": 68, "a*": 1, "b*": -3, "C*": 3}, "sunlight_absorbed_by_an_opaque_piece_percent": 60, "daylight_through_a_10_nm_film_percent": 37, "width_of_hyperbolic_range_eV": 0.0, "absorption_of_a_small_sphere_in_water_um2_per_um3": {"400 to 700 nm": 8.9, "700 to 1350 nm": 4.2}, "mean_interband_ε2_from_800_to_2500_nm": 11}, "ground_state": {"method": "r²SCAN+rVV10", "program": "dft", "energy_above_hull_meV_per_atom": 86, "magnetic_order": "none"}, "notes_on_the_results": {"notes": ["The free electrons' plasma energy is 1.90 eV (3.0 along b, 1.1 nearly perpendicular to the ab plane and 0.5 at 5° from a). The plasmon is given for light polarised in the direction in which the crystal conducts best. That polarisation's ε₁ first rises through zero at 1.11 eV, but with an ε₂ of 11 that is too damped to count as a plasmon. The lowest zero that is sharp, or has little loss, is the plasmon at 7.58 eV.", "Up to 8 eV, the mean ε₂ of the transitions between bands has local peaks of 19 at 0.5 eV and 17 at 3.8 eV. For light polarised in the direction in which the crystal conducts best, the ε₂ of the transitions between bands is already over 1 at 0.3 eV, the lowest energy that is looked at, so no onset is given. A clear window, in which it stays under 1 just above the plasmon, is looked for only where the plasmon lies under 5 eV.", "At 633 nm, by axis, ε is 6.4 + 10i along b, 12 + 4.1i along a and 15 + 15i perpendicular to the ab plane. Depending on the polarisation, the reflectance runs from 32 to 44%, a contrast of 12 points.", "The absorption of a small sphere of it in water has no strong, clear peak between 0.5 and 5 eV, but rises to 59 μm² per μm³ by 5 eV. The sphere's plasmon needs ε₁ near −3.5 and a small ε₂.", "From 3.86 eV to 7.09 eV, ε₁ is negative for one polarisation and positive for another, and that is the widest of several such stretches. But to count as hyperbolic it has to be larger in size than ε₂ in both, and no such range is 0.05 eV wide. Within that stretch it comes nearest at 6.07 eV, where ε is −3.1 + 5.2i along b and 4.1 + 6.7i at 7° from a."]}, "run_times": {"this_property": ["r²SCAN+rVV10 single point with independent-particle optics (9 atoms, 400 k-points, 103 bands, k·p interpolation between the k-points): 31 s on 16 vCPUs (AMD EPYC)."]}}